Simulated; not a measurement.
{"formula": "Sc3Ni2Al7", "space_group": "R-3m", "property": "orbital make-up of the electronic states", "method": {"name": "r²SCAN, with Löwdin's projections of the states", "program": "our DFT code", "known_error": "In our tests on 61 crystals, our DFT code and VASP agreed within 0.05 eV on a centre and 1 point on a share nine times in ten, but another choice of orbitals often changes a share by 10 to 60% of itself, and typically moves a centre by 0.1 eV, or by 0.3 for an early metal's d and 0.7 for a metal's p."}, "notes": ["Our DFT code projects the states on free atoms' orbitals, made orthogonal by Löwdin's method, and our own script averages over energy, so counts and shares are approximate.", "A shell's centre is the mean energy of the middle 80% of its filled states, over all its element's atoms, and its marks are the means around their 10% and 90% points. Its count includes its share of the bonds, so a formally empty shell has one too.", "Energies are from the Fermi level, and states are counted down to −12 eV, or −17 for Sc 3d and Al 3p. A shell may have gaps between its marks, so its centre is a mean and needn't be a level. Weight in a distant band can pull a mark far out, and the centre too.", "Densities of states are of both spins, and are converged to about 5%, except beside narrow peaks and in dips. Those at the Fermi level are averaged over about 0.1 eV, so beside a steep edge they take in its tail.", "The rest of the states lies in shells that aren't named, such as most elements' outer s, or in no orbital, as between the atoms. Most metals' empty p shells aren't projected on, so their neighbours' counts and shares take in part of that weight.", "The d shell of Sc is wide enough to take in part of the neighbours' states, so its weight in the filled states and at the Fermi level can be too high."], "values": {"filled_shells": {"Sc 3d": {"electrons_per_atom": 1.8, "centre_eV": -1.53, "lower_mark_eV": -4.7, "upper_mark_eV": -0.2}, "Ni 3d": {"electrons_per_atom": 9.0, "centre_eV": -2.14, "lower_mark_eV": -3.4, "upper_mark_eV": -1.0}, "Al 3p": {"electrons_per_atom": 2.5, "centre_eV": -3.49, "lower_mark_eV": -7.5, "upper_mark_eV": -0.7}}, "states_at_the_fermi_level_per_eV_per_atom": 0.48, "mean_states_per_eV_per_atom_in_ranges_from_the_fermi_level": {"−1.5 to 0 eV": 0.71, "−0.3 to 0 eV": 0.51, "0 to 0.3 eV": 0.51, "0 to 1.5 eV": 0.42}, "shares_at_the_fermi_level_percent": {"Sc 3d": 50, "Al 3p": 28, "Ni 3d": 12, "the rest": 10}, "states_at_the_fermi_level_per_eV_per_atom_of_its_element": {"Sc 3d": 0.95, "Ni 3d": 0.35, "Al 3p": 0.23}}, "structure": {"cell": {"a": 5.263, "c": 24.598}, "sites": [["Sc", "3a", 0, 0, 0], ["Sc", "6c", 0, 0, 0.1447], ["Ni", "6c", 0, 0, 0.3346], ["Al", "3b", 0, 0, 0.5], ["Al", "18h", 0.1644, 0.8356, 0.2565]], "relaxed_in": "r²SCAN", "starting_structure": "a calculated one from the Alexandria database"}, "ground_state": {"method": "r²SCAN", "program": "our DFT code", "energy_above_hull_meV_per_atom": 50, "magnetic_order": "none"}, "notes_on_the_results": {"notes": ["Within 1.5 eV of the Fermi level the density of states, per eV and atom and averaged over about 0.1 eV, is highest (1.18) at −1.20 eV. It stays above half of that from −1.78 to −0.38 eV, which reaches beyond those 1.5 eV. Within 1.5 eV of the Fermi level it is lowest (0.19) at +0.85 eV."]}, "run_times": {"this_property": ["Our DFT code, r²SCAN single point with density of states (12 atoms, 8×8×8 k-mesh, 15×15×15 k-mesh for the density of states): 29 s on 16 vCPUs (AMD EPYC)."]}}